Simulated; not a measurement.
{"material": "an amorphous solid of 65.0% TeO₂, 15.0% Li₂O, 20.0% ZnO by moles", "nominal_atomic_percent": {"Li": 10.71, "O": 58.93, "Te": 23.21, "Zn": 7.14}, "how_its_cells_were_made": "The learned potential PET-MAD-S 1.6 cooled 6 melts of about 99 atoms (starting temperature 3400 to 3700 K) at 94 to 100 K/ps, with its pressure corrected to DFT's, to 45% of their starting temperature, and then to 300 K in a few ps. VASP, in r²SCAN+rVV10 without spin, then relaxed each glass's atoms and volume at 0 K. Springs kept the hot anions from pairing. So fast a quench leaves more disorder than a real glass has, and the composition may really crystallise or unmix.", "cell": "Number 4 of 6. One cell's values scatter about the glass's.", "atoms_in_the_cell": {"Li": 10, "O": 56, "Te": 22, "Zn": 7}, "structure": {"method": "A learned potential's quench, last relaxed in r²SCAN+rVV10 by our DFT code.", "cubic_cell_side_angstrom": 11.226, "positions_angstrom": {"Li": [[8.54, 3.95, 11.22], [8.52, 9.23, 0.23], [2.55, 1.1, 9.08], [9.66, 3.68, 3.06], [4.27, 5.57, 1.48], [7.98, 5.14, 5.4], [5.55, 11.12, 8.2], [1.66, 2.04, 4.86], [6.16, 3.6, 10.23], [7.4, 8.93, 8.96]], "O": [[4.39, 6.88, 3.28], [10.24, 5.44, 10.24], [9.09, 9.12, 6.14], [9.46, 0.58, 4.75], [10.38, 8.52, 11.22], [4.39, 7.68, 0.76], [5.38, 3.63, 2.61], [2.23, 0.39, 5.73], [0.32, 2.12, 6.27], [7.48, 7.88, 10.75], [5.44, 9.04, 8.93], [8.2, 4.31, 1.92], [1.41, 8.47, 6.85], [6.97, 2.56, 0.43], [3.52, 2.5, 4.38], [9.67, 0.9, 7.59], [10.75, 5.22, 3.08], [9.45, 6.51, 5.47], [4.97, 0.65, 6.59], [2.63, 2.6, 10.19], [6.69, 8.27, 2.51], [9.57, 10.93, 10.37], [1.39, 2.22, 2.81], [1.21, 6.88, 1.42], [5.77, 7.28, 5.87], [9.71, 2.7, 10.33], [0.61, 7.29, 4.3], [3.54, 7.41, 8.41], [1.0, 0.3, 8.46], [0.97, 7.89, 9.43], [9.18, 9.26, 3.41], [11.07, 10.99, 2.44], [4.56, 4.54, 10.9], [8.2, 7.23, 7.96], [7.58, 2.06, 6.3], [3.93, 11.13, 9.34], [3.13, 6.5, 5.7], [6.96, 10.23, 4.94], [3.91, 9.39, 5.75], [4.78, 10.21, 0.45], [7.01, 5.73, 3.87], [6.02, 2.48, 8.68], [7.49, 10.76, 8.11], [0.41, 3.66, 0.74], [5.86, 0.87, 2.01], [2.93, 4.55, 2.49], [6.89, 4.62, 6.92], [7.34, 5.1, 10.05], [7.07, 11.13, 10.76], [6.26, 5.9, 1.13], [10.02, 9.32, 8.48], [9.74, 4.16, 7.93], [1.95, 5.45, 10.07], [2.25, 8.93, 3.17], [9.89, 2.05, 2.2], [9.54, 3.97, 4.96]], "Te": [[4.8, 8.56, 2.36], [8.43, 0.79, 9.21], [5.55, 0.81, 0.11], [6.94, 2.63, 2.32], [10.89, 5.36, 4.95], [11.13, 9.71, 9.99], [10.89, 3.85, 9.48], [3.94, 9.41, 10.05], [0.3, 1.84, 1.27], [1.79, 6.99, 7.93], [9.31, 0.06, 2.98], [9.83, 7.76, 7.25], [3.28, 4.21, 9.58], [7.84, 8.63, 4.62], [3.99, 11.21, 5.18], [0.29, 0.29, 6.75], [0.59, 8.24, 2.64], [6.0, 2.92, 6.86], [7.78, 6.18, 2.26], [6.21, 6.57, 10.52], [3.43, 2.75, 2.56], [4.78, 5.98, 4.96]], "Zn": [[9.59, 2.71, 6.46], [4.76, 8.31, 7.16], [2.33, 8.26, 5.1], [1.13, 4.98, 1.94], [8.14, 5.25, 8.29], [8.05, 0.1, 6.21], [0.29, 6.72, 10.91]]}}, "density": {"method": "The volume that VASP's r²SCAN+rVV10 gave after the learned potential's quench.", "known_error": "It was 4% from the measured density (root mean square) in 45 oxide glasses and dense films.", "g_per_cm3": 4.96}, "thermal_conductivity": {"method": "Calculated by the harmonic theory of Allen and Feldman, in r²SCAN+rVV10 without spin, by our plane-wave PAW DFT code. That relaxed the cell's atoms again at its volume, to 0.003 eV/Å, and found its force constants by perturbation theory, at 500 eV and Γ. They were interpolated to 4×4×4 wavevectors, with the long-ranged forces of the Born charges. A mode's diffusivity sums its couplings to the others by the heat flux, and we gave that sum's delta function a Gaussian's standard deviation of 0.99 meV, which is four spacings of the lower half of the modes. The modes have Bose–Einstein statistics, and the structure is frozen at every temperature. Anharmonicity, the long free paths of sound waves, any electrons' heat and a film's interfaces are left out.", "known_error": "It usually reads low, and it failed its check on films. For about 55 bulk oxide glasses at room temperature, it gave a median 0.8 of the measured value, and 0.65 to 1.1 for eight in ten. About a quarter of those were measured as diffusivities, which we multiplied by our own heat capacities. For 19 oxide and nitride films the median was 0.8 too, but that range was 0.5 to 1.6, and it predicted the changes between one laboratory's films no better than assuming none. In–Zn and In–Ga–Zn oxides read 0.45 to 0.75, and no oxide of Hf or Zr could be checked. Other temperatures are nearly unchecked, and the cold values can be much lower still, as Si₃N₄'s was at 100 K.", "at_300_k_w_per_m_k": 0.507, "along_x_y_and_z_at_300_k_w_per_m_k": [0.52, 0.525, 0.476], "by_temperature_w_per_m_k": {"100 K": 0.304, "150 K": 0.384, "200 K": 0.44, "250 K": 0.479, "300 K": 0.507, "400 K": 0.543, "500 K": 0.563, "600 K": 0.575}}, "dielectric_response": {"method": "Perturbation theory in r²SCAN+rVV10 by our DFT code, on a shifted 2×2×2 mesh, with the ions' part from the harmonic modes at Γ. One soft mode can dominate that part in a cell.", "known_error": "These weren't themselves checked against measurements. In 356 oxide cells both constants were a median 2% above those of a method in VASP, whose static constant erred by about 25% against measured oxides. That one was 1.6 to 1.8 times too high for five of nine films with much La or Zr, and only 0.4 to 0.6 of the four highest measured constants, those of Nb₂O₅, SrTa₂O₆, LaLuO₃ and a bismuth borate.", "electronic_dielectric_constant": 3.93, "static_dielectric_constant": 18.0, "mean_born_charges_e": {"Li": 1.12, "O": -1.96, "Te": 3.75, "Zn": 2.27}}, "run_times": ["r²SCAN+rVV10 relaxation, perturbation theory with a field and Allen–Feldman sums in our DFT code (95 atoms): 693 s on 16 vCPUs (AMD EPYC)."]}